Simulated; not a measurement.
{"formula": "Rb2Ge2Se5", "space_group": "C2/c", "property": "spin–orbit splittings at the band edges", "method": {"name": "r²SCAN with spin–orbit coupling", "program": "dft", "known_error": "In our tests on 11 semiconductors with no atom heavier than tellurium, r²SCAN's split-off energies were typically 5% under the measured ones (in Carrier and Wei, arXiv:cond-mat/0403409), while its gaps are usually too narrow, and its spin splittings have had only one test against measurement (Sakano et al., arXiv:1205.3005)."}, "notes": ["The bands, and so the gap, were made self-consistent with spin–orbit coupling, with no atom moved.", "The crystal has an inversion, which with time reversal keeps every level twofold, so no band's spins are split.", "Coordinates of k are in the reciprocal axes of the conventional cell.", "The remaining notes are on the crystal's structure and ground state.", "The gap in r²SCAN+rVV10 is typically 20 to 30% too narrow, by our tests."], "caution": "The crystal's structure or ground state is in some doubt; see the notes after the results.", "values": {"r²SCAN_gap_without_the_coupling_eV": 2.01, "r²SCAN_gap_with_the_coupling_eV": 1.99, "valence_top_at": "near k = (0.04, 0, −0.46)", "conduction_bottom_at": "Γ", "valence_spin_splitting_meV": 0, "valence_spin_splitting_coefficient_α_eV_Å": 0, "conduction_spin_splitting_meV": 0, "conduction_spin_splitting_coefficient_α_eV_Å": 0}, "structure": {"cell": {"a": 16.034, "b": 16.036, "c": 9.392, "beta": 106.86}, "sites": [["Rb", "8f", 0.1343, 0.0742, 0.1225], ["Rb", "8f", 0.1556, 0.3654, 0.3891], ["Ge", "8f", 0.0683, 0.2025, 0.6165], ["Ge", "8f", 0.1074, 0.3736, 0.9096], ["Se", "4e", 0, 0.5387, 0.25], ["Se", "4e", 0, 0.8888, 0.25], ["Se", "8f", 0.0417, 0.2843, 0.05], ["Se", "8f", 0.1223, 0.1228, 0.4656], ["Se", "8f", 0.1789, 0.2858, 0.7743], ["Se", "8f", 0.2113, 0.4489, 0.0735]], "relaxed_in": "r²SCAN+rVV10", "starting_structure": "a calculated one from the Materials Project"}, "ground_state": {"method": "r²SCAN+rVV10", "program": "dft", "energy_above_hull_meV_per_atom": 0, "magnetic_order": "none"}, "notes_on_the_results": {"notes": ["Without the coupling, neither edge is a threefold level that lies clear of the other bands, so no split-off energy is given.", "The remaining notes are on the crystal's structure and ground state.", "Learned potentials relaxed some other structures of this formula and put them higher, and DFT didn't calculate them, so one may still be lower."]}, "run_times": {"this_property": ["r²SCAN single point, 2 runs (36 atoms): 12 s (12 k-points) and 16 s (40 k-points) on 16 vCPUs (AMD EPYC).", "r²SCAN single point with band energies, 3 runs (36 atoms, 12 k-points): from 25 s (bands at 26 k-points) to 53 s (bands at 15 k-points) on 16 vCPUs, summing to 1.9 min.", "r²SCAN+SOC single point with band energies (36 atoms, 12 k-points, with a search for the band edges over many further k-points): 72 s on 16 vCPUs (AMD EPYC).", "Together these used 58 vCPU-minutes."]}}